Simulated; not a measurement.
{"title": "P in place of Si, by its depth in H-covered 4H-SiC(11-20)", "sort": "surface segregation", "process": "epitaxy on 4H-SiC from the vapour, or its doping, pretreatment or contamination", "equation": "P (deep) + Si (shallow) → P (shallow) + Si (deep)", "surface": "H-covered 4H-SiC(11-20): the unreconstructed a-plane. Each dangling bond bears H.", "series": [{"series": "surface segregation, as the face changes (dopant: P; its sublattice: Si sites; crystal: 4H-SiC; cover: H)", "what_changes": "the face", "here": "(11-20)"}, {"series": "surface segregation, as the dopant changes (its sublattice: Si sites; crystal: 4H-SiC; face: (11-20); cover: H)", "what_changes": "the dopant", "here": "P"}, {"series": "surface segregation, as its sublattice changes (dopant: P; crystal: 4H-SiC; face: (11-20); cover: H)", "what_changes": "its sublattice", "here": "Si sites"}], "method": {"slab": "The slab has 8 atomic layers, and was built at the bulk's r²SCAN+rVV10 lattice constants. Its lowest layer is held, as is the underside's ending of H. The top's reconstruction and cover were chosen, and weren't tested against others. The dopant was relaxed from the lattice's sites. No other form, such as an interstitial, was searched for. For this record DFT relaxed all but the 32 held atoms of the slab's 160 (Si₆₃PC₆₄H₃₂), in a periodic cell of 10.65 by 10.07 Å at 90° (1.07 nm²) that is 25 Å high.", "dft": "Plane-wave PAW DFT in our DFT code, with a cutoff of 510 eV (around which the plane waves fade out), a 2×2 mesh of k-points shifted from Γ by 0.5 and 0.5 of a step, Gaussian smearing of 0.02 eV and a dipole correction. Each gas is one molecule in a box, at the same cutoff. Structures were converged on r²SCAN+rVV10's own forces, to 0.03 eV/Å unless a doubt says otherwise, by our optimiser, in which a learned potential only chooses the next point. Each energy is then a single point with a search for lower electronic states, magnetic ones included. The values in HSE06-D3(BJ), rev-vdW-DF2, RPBE and ωB97M-V are such single points on r²SCAN+rVV10's structures, and not those methods' own minima or saddles. RPBE has no dispersion term, so can put a state that dispersion binds, as it does a large adsorbed molecule, far too high.", "search": "Each slab was relaxed by DFT from the built lattice, with no search for rebuilt forms, so a lower form may exist."}, "known_errors": ["This sort of step missed our check against measurements. Against 6 measured segregation enthalpies on Si(001) and Ge(001), r²SCAN+rVV10 was off by 0.29 eV on average (53% of their mean size), and too low in 4. On the same structures the error was 0.30 eV (53%) in HSE06-D3(BJ), 0.26 eV (47%) in rev-vdW-DF2, 0.28 eV (51%) in RPBE. Of 9 differences over 0.3 eV between those cases, r²SCAN+rVV10 had the right sign in 8, and was off by 0.39 eV (72%) on average. The references are all one laboratory's, from growth that may not have reached equilibrium, and no compound was checked.", "On our structures, mostly of non-metals, VASP's single points repeated 133 of r²SCAN+rVV10's barriers to 0.008 eV on average (1% of their mean size), and 159 reaction energies to 0.012 eV (1%). A finer k-mesh moved such values by under 0.01 eV on average (under 1%), and by 0.17 eV at most.", "Segregation energies can depend more on the k-mesh than that average, where the dopant gives a carrier. A dopant can also give its carrier to the surface's own states, and its energy then needn't have levelled off by the deep reference's layer.", "Energies are electronic ones, extrapolated to no smearing, with no zero-point, thermal or entropy terms and no spin–orbit coupling. They hold for this slab and coverage, and the slab's size wasn't varied for this case."], "values": [{"quantity": "segregation energy to the top atomic layer", "definition": "The neutral slab's energy with the P atom there, less that with it in the fifth atomic layer, so it's negative where the shallower site is favoured. There is one P atom to 107 Å² of the face, so neither state is the dilute bulk's. Where a layer has several such sites, the lowest counts. In a covered site the P atom starts bonded to that site's H.", "eV": {"r²SCAN+rVV10": -0.18, "HSE06-D3(BJ)": -0.2, "rev-vdW-DF2": -0.05, "RPBE": -0.13}, "agreement": "The slab's 3 methods with dispersion agree on the sign, and span 0.15 eV, or 83% of r²SCAN+rVV10's value. RPBE, without dispersion, has the same sign as r²SCAN+rVV10."}, {"quantity": "segregation energy to the second atomic layer", "definition": "As for the value before, at this site.", "eV": {"r²SCAN+rVV10": -0.06, "HSE06-D3(BJ)": -0.07, "rev-vdW-DF2": 0.01, "RPBE": -0.04}, "agreement": "The slab's 3 methods with dispersion lie on both sides of zero, and span 0.08 eV. RPBE, without dispersion, has the same sign as r²SCAN+rVV10."}, {"quantity": "segregation energy to the third atomic layer", "definition": "As for the value before, at this site.", "eV": {"r²SCAN+rVV10": 0.02, "HSE06-D3(BJ)": 0.02, "rev-vdW-DF2": 0.02, "RPBE": 0.0}, "agreement": "The slab's 3 methods with dispersion agree on the sign, and span 0.00 eV."}, {"quantity": "segregation energy to the fourth atomic layer", "definition": "As for the value before, at this site.", "eV": {"r²SCAN+rVV10": -0.01, "HSE06-D3(BJ)": -0.01, "rev-vdW-DF2": -0.01, "RPBE": -0.03}, "agreement": "The slab's 3 methods with dispersion agree on the sign, and span 0.00 eV."}, {"quantity": "segregation energy to the top atomic layer, with that site's H gone to the gas as ½ H₂", "definition": "The energy of the slab with a bare P atom in its top layer and of half a H₂ molecule, less that of the wholly covered slab with the P atom in the fifth atomic layer.", "eV": {"r²SCAN+rVV10": -1.63, "HSE06-D3(BJ)": -1.64, "rev-vdW-DF2": -1.56, "RPBE": -1.69}, "agreement": "The slab's 3 methods with dispersion agree on the sign, and span 0.08 eV, or 5% of r²SCAN+rVV10's value. RPBE, without dispersion, has the same sign as r²SCAN+rVV10."}], "notes": ["HSE06-D3(BJ)'s values are less sure, since the program warned of the state “P in the third atomic layer”, the state “P in the fourth atomic layer” and the state “P in the fifth atomic layer” (gap may close).", "In HSE06-D3(BJ) the atoms' moments differ much from r²SCAN+rVV10's in the state “P in the fifth atomic layer”."], "states": {"about": "All of these are r²SCAN+rVV10's, unless a key names another method. An atom's number is its place in the cell, and a bonded neighbour is any atom within about 1.3 times the sum of the covalent radii, which at a saddle can be a mere contact. Atoms' moments are Hirshfeld's. A slab's gap and edges are those of the whole thin slab at its k-points, surface states and underside included, so they aren't the material's own. Those points omit Γ, so they can overstate even the slab's gap, and serve only to compare states. Where a molecule has no bound empty level, its LUMO is a state of its box. The dipole is the whole cell's, and is positive where its positive end is on top.", "each": [{"state": "P in the top atomic layer", "formula": "Si₆₃PC₆₄H₃₂", "forms_relaxed_by_dft": 2, "bonded_neighbours_Å": {"P6": "H150 1.45, C20 1.78, C8 1.79, C4 1.79, Si38 2.86"}, "bader_charges_e": {"P6": 2.55}, "moments_muB": {"cell": 1.0, "P6": 0.15}, "gap_eV": {"r²SCAN+rVV10": 0.51, "HSE06-D3(BJ)": 0.66}, "band_edges_from_the_vacuum_eV": {"r²SCAN+rVV10": {"highest_filled": -2.29, "lowest_empty": -1.78}, "HSE06-D3(BJ)": {"highest_filled": -2.25, "lowest_empty": -1.58}}, "dipole_e_Å": 0.13, "positions_Å": "C4 7.93 1.90 17.91; P6 6.28 2.58 17.76; C8 6.17 4.36 17.93; C20 5.32 1.89 16.43; Si38 6.25 2.55 14.90; H150 5.64 2.11 18.97"}, {"state": "P in the second atomic layer", "formula": "Si₆₃PC₆₄H₃₂", "forms_relaxed_by_dft": 2, "bonded_neighbours_Å": {"P21": "C35 1.80, C20 1.81, C23 1.81, C3 1.85"}, "bader_charges_e": {"P21": 2.49}, "moments_muB": {"cell": 1.0, "P21": 0.11}, "gap_eV": {"r²SCAN+rVV10": 0.41, "HSE06-D3(BJ)": 0.56}, "band_edges_from_the_vacuum_eV": {"r²SCAN+rVV10": {"highest_filled": -2.24, "lowest_empty": -1.83}, "HSE06-D3(BJ)": {"highest_filled": -2.16, "lowest_empty": -1.6}}, "dipole_e_Å": 0.12, "positions_Å": "C3 2.69 1.93 17.80; C20 5.27 1.90 16.43; P21 3.59 2.56 16.31; C23 3.54 4.36 16.44; C35 2.67 1.90 14.91"}, {"state": "P in the third atomic layer", "formula": "Si₆₃PC₆₄H₃₂", "forms_relaxed_by_dft": 2, "bonded_neighbours_Å": {"P38": "C52 1.81, C36 1.81, C20 1.82, C40 1.83"}, "bader_charges_e": {"P38": 2.52}, "moments_muB": {"cell": 1.0}, "gap_eV": {"r²SCAN+rVV10": 0.1, "HSE06-D3(BJ)": 0.25}, "band_edges_from_the_vacuum_eV": {"HSE06-D3(BJ)": {"highest_filled": -1.95, "lowest_empty": -1.7}}, "dipole_e_Å": 0.12, "positions_Å": "C20 5.35 1.91 16.35; C36 7.92 1.92 14.88; P38 6.21 2.51 14.87; C40 6.21 4.34 14.88; C52 5.35 1.91 13.40"}, {"state": "P in the fourth atomic layer", "formula": "Si₆₃PC₆₄H₃₂", "forms_relaxed_by_dft": 2, "bonded_neighbours_Å": {"P53": "C67 1.81, C35 1.81, C52 1.81, C55 1.83"}, "bader_charges_e": {"P53": 2.52}, "moments_muB": {"cell": 1.0}, "gap_eV": {"r²SCAN+rVV10": 0.09, "HSE06-D3(BJ)": 0.24}, "band_edges_from_the_vacuum_eV": {"HSE06-D3(BJ)": {"highest_filled": -2.03, "lowest_empty": -1.79}}, "dipole_e_Å": 0.04, "positions_Å": "C35 2.69 1.92 14.83; C52 5.26 1.91 13.35; P53 3.55 2.51 13.34; C55 3.55 4.34 13.35; C67 2.69 1.91 11.86"}, {"state": "P in the fifth atomic layer", "formula": "Si₆₃PC₆₄H₃₂", "forms_relaxed_by_dft": 2, "bonded_neighbours_Å": {"P70": "C84 1.81, C52 1.82, C68 1.82, C72 1.83"}, "bader_charges_e": {"P70": 2.49}, "gap_eV": {"r²SCAN+rVV10": 0.0, "HSE06-D3(BJ)": 0.16}, "band_edges_from_the_vacuum_eV": {"HSE06-D3(BJ)": {"highest_filled": -2.04, "lowest_empty": -1.88}}, "dipole_e_Å": -0.03, "positions_Å": "C52 5.35 1.91 13.29; C68 7.92 1.91 11.81; P70 6.20 2.51 11.80; C72 6.21 4.34 11.81; C84 5.35 1.91 10.32"}, {"state": "P in the top atomic layer, without that site's H", "formula": "Si₆₃PC₆₄H₃₁", "forms_relaxed_by_dft": 1, "bonded_neighbours_Å": {"P9": "C8 1.87, C11 1.88, C23 1.88"}, "bader_charges_e": {"P9": 1.38}, "gap_eV": {"r²SCAN+rVV10": 3.11, "HSE06-D3(BJ)": 3.73}, "band_edges_from_the_vacuum_eV": {"r²SCAN+rVV10": {"highest_filled": -5.13, "lowest_empty": -2.02}, "HSE06-D3(BJ)": {"highest_filled": -5.52, "lowest_empty": -1.79}}, "dipole_e_Å": -0.05, "positions_Å": "C8 6.13 4.41 17.89; P9 4.36 4.99 18.05; C11 4.46 6.86 17.90; C23 3.58 4.42 16.44"}, {"state": "H₂ in the gas", "formula": "H₂", "bonded_neighbours_Å": {"H1": "H2 0.74"}, "bader_charges_e": {"H1": 0.0}, "homo_lumo_gap_eV": {"r²SCAN+rVV10": 10.91, "HSE06-D3(BJ)": 11.48}}]}, "run_times": ["r²SCAN+rVV10 relaxation in our DFT code, with the learned potential PET-MAD choosing the steps, 11 runs (159 to 160 atoms): 147 to 836 s each on 16 vCPUs (AMD EPYC, AMD EPYC 9755, AMD EPYC 9R45, Intel Xeon, Intel Xeon 6975P-C).", "r²SCAN+rVV10 single point in our DFT code, with a search for lower electronic states, 11 runs (159 to 160 atoms): 85 to 440 s each on 16 vCPUs (AMD EPYC, Intel Xeon).", "r²SCAN+rVV10 relaxation of a molecule in our DFT code, with the learned potential PET-MAD choosing the steps (2 atoms): 15 s on 8 vCPUs (AMD EPYC).", "r²SCAN+rVV10 single point of a molecule in our DFT code, with a search for lower electronic states (2 atoms): 18 s on 8 vCPUs (AMD EPYC).", "rev-vdW-DF2 single point in our DFT code, with a search for lower electronic states, 6 runs (159 to 160 atoms): 68 to 252 s each on 16 vCPUs (AMD EPYC, Intel Xeon).", "RPBE single point in our DFT code, with a search for lower electronic states, 6 runs (159 to 160 atoms): 71 to 120 s each on 16 vCPUs (AMD EPYC, Intel Xeon).", "HSE06-D3(BJ) single point in our DFT code, with a search for lower electronic states, 6 runs (159 to 160 atoms): 466 to 1,629 s each on 16 vCPUs (AMD EPYC, Intel Xeon).", "ωB97M-V single point in our DFT code, with a search for lower electronic states (159 atoms): 3,156 s on 16 vCPUs (Intel Xeon).", "rev-vdW-DF2 single point of a molecule in our DFT code, with a search for lower electronic states (2 atoms): 9 s on 8 vCPUs (AMD EPYC).", "RPBE single point of a molecule in our DFT code, with a search for lower electronic states (2 atoms): 6 s on 8 vCPUs (AMD EPYC).", "HSE06-D3(BJ) single point of a molecule in our DFT code, with a search for lower electronic states (2 atoms): 9 s on 8 vCPUs (AMD EPYC).", "ωB97M-V single point of a molecule in our DFT code, with a search for lower electronic states (2 atoms): 22 s on 8 vCPUs (AMD EPYC)."]}